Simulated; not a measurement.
{"formula": "NaCuPaSe4", "space_group": "P2_1/m", "property": "plasma frequency and Fermi velocity", "method": {"name": "r²SCAN", "program": "The DFT code and BoltzTraP2 26.3.1", "known_error": "In our tests on 28 metals, its plasma frequencies missed the measured ones by 13% in the median and were mostly too high, most of all in the magnets Fe and FeSn, at 1.7 and 2.6 times the measured."}, "notes": ["BoltzTraP2 interpolated the bands from 468 irreducible k-points. The sums over the Fermi surface are at 300 K, without spin–orbit coupling. The plasma frequency is Drude's, unscreened. All electrons are taken to have one mean free path λ, which isn't calculated. Correlations that make electrons heavier are left out.", "In reality an actinide's 5f bands are much changed by spin–orbit coupling and by correlation, which are left out, so these figures are only a rough guide wherever those bands reach the Fermi level.", "The remaining notes are on the crystal's structure and ground state.", "Few compounds of Pa have been made, so a missing competing phase is likelier than usual."], "caution": "Some of these results are doubtful; see the notes after them.", "structure": {"cell": {"a": 7, "b": 5.78, "c": 9.152, "beta": 114.08}, "sites": [["Na", "2e", 0.2438, 0.25, 0.0459], ["Cu", "2e", 0.4275, 0.25, 0.6834], ["Pa", "2e", 0.7906, 0.25, 0.5622], ["Se", "2e", 0.345, 0.25, 0.4056], ["Se", "2e", 0.7825, 0.25, 0.8595], ["Se", "4f", 0.1809, 0.5098, 0.7154]], "relaxed_in": "r²SCAN", "starting_structure": "a calculated one from the Alexandria database"}, "values": {"plasma_frequency_eV": 2.42, "rms_fermi_velocity_1e5_m_per_s": 6.63, "resistivity_times_mean_free_path_1e-16_ohm_m2": 56.6, "lowest_plasma_frequency_eV": 0.08, "highest_plasma_frequency_eV": 4.18, "resistivity_times_mean_free_path_along_best_axis_1e-16_ohm_m2": 18.9, "resistivity_times_mean_free_path_along_worst_axis_1e-16_ohm_m2": null}, "ground_state": {"method": "r²SCAN", "program": "dft", "energy_above_hull_meV_per_atom": 21, "magnetic_order": "none"}, "notes_on_the_results": {"notes": ["The plasma frequency is 4.18 eV along b, 0.12 at 9° from a and 0.08 at 9° from the normal to the ab plane, with a root mean square of 2.42. On their own k-mesh, these sums have 0.12 states per eV and atom at the Fermi level.", "The resistivity times λ is 18.9 × 10⁻¹⁶ Ω m² along b, 21000 at 11° from a and 55000 at 11° from the normal to the ab plane, with a harmonic mean of 56.6. A product of over 999 isn't given as a value, since it is only rough, and the k-mesh's noise can make it far too low.", "A plasma frequency under 0.2 eV may be mostly the k-mesh's noise.", "Its free electrons move almost only along one direction. Such a metal often opens a gap by a Peierls distortion, which needs a larger cell or less symmetry than the relaxation allows."]}, "run_times": {"this_property": ["r²SCAN single point with band energies, 5 runs (14 atoms, 144 k-points): from 27 s (bands at 70 k-points) to 51 s (bands at 320 k-points) on 16 vCPUs (Intel Xeon), summing to 3.3 min.", "BoltzTraP2, band interpolation and Boltzmann transport, 3 runs (14 atoms, 3 bands): from 2 s (70 irreducible k-points) to 3 s (468 irreducible k-points) on 4 vCPUs (AMD EPYC), summing to 7 s.", "Together these used 53 vCPU-minutes."]}}